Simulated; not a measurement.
{"step": "SiCl2I2* → SiCl2I* + I*", "face": "NiSi(111)", "about": "Part of a network of reactions for the thermal atomic layer deposition of NiSi on itself. The slab was cut from the crystal at rev-vdW-DF2's lattice (a = 5.156, b = 3.364, c = 5.600 Å), and is 8.2 Å thick, with its lowest 57% of atoms held and Ni and Si outermost. In rev-vdW-DF2 it had the lowest surface energy, by only 1 to 3%, of 39 endings of 9 low-index faces that aren't polar, each in its smallest cell, at chemical potentials midway between those of the film's equilibria with its two neighbouring solids. In rev-vdW-DF2's tests of this slab with Cl, CO and an adatom, a finer k-mesh than the energies' moved an energy of adsorption by up to 0.01 eV (0.8%), a wider cell (where the site was the same) by 0.009 eV (0.7%), and more held layers by 0.03 eV (2.3%), where the percentages are of those energies' mean size.", "method": "Plane-wave PAW DFT in our DFT code. rev-vdW-DF2 made the structures and vibrations, from starts that learned potentials proposed, and r²SCAN+rVV10, optB88-vdW and RPBE are single points on those structures. optB88-vdW is close kin to rev-vdW-DF2, so their agreement shows little, and RPBE has no dispersion, so it binds large fragments too weakly. A star marks what is adsorbed. Each fragment is alone in its cell on a clean face, where a film that grows is crowded and rough. Energies are electronic, with no zero-point energy unless they say so. The slab is Ni42Si48, with its lowest 51 atoms held, in a cell of 1.16 nm² by 27.5 Å, with a dipole correction. Its k-mesh is 2×2 shifted for structures and 3×3 shifted for energies, which are extrapolated from a Gaussian smearing of 0.2 eV. Each energy had a search for lower electronic states. rev-vdW-DF2's also tested for a magnet, and the other methods have spin only where it found one. Wavenumbers are with the slab held still, so by the reduced mass the stretch of a bond to one of its atoms is too low, by up to about half where that atom is much the lighter. Reactants and products are each at their lowest found, and apart, from runs that aren't among those timed here. For a metal complex that any cycle doses, a whole silane, H2, O2, O3 and N2O, that is only among the forms in which it lands from the gas. Free molecules and solids were relaxed in rev-vdW-DF2 too, in cells and meshes of their own, and each method has one cutoff for them and the slab. Atoms count as bonded within 1.22 times the sum of their covalent radii plus 0.1 Å, and hollows of different stacking aren't told apart.", "search": "The learned potential PET-MAD began 18 scans and 40 guesses with the bonds half made, and refined the lowest, which it also tried at 24 other places. Another learned potential climbed from 32 copies of the lowest tops. DFT tried 4 of the lowest paths, and a lower one may exist. Moves between sites and conformers are taken to be faster than the step. One calculator jumped between all these structures, which is the likely cause of any warning on its trajectory's energy.", "known_errors": ["Against 15 barriers of small molecules on Ru, Rh, Ir and NiAl, derived from measurements (three are those of functionals that match molecular beams, one of them RPBE), the mean absolute error was 0.41 eV (46% of the mean size) in rev-vdW-DF2, 0.50 (55%) in r²SCAN+rVV10, 0.35 (39%) in optB88-vdW and 0.16 (18%) in RPBE. On average rev-vdW-DF2 put the 7 from the gas 0.56 eV (77%) too low, the 5 splittings on the surface 0.29 eV (31%) too low and the 3 recombinations 0.28 eV (22%) too high. In rev-vdW-DF2, 29 differences between them of over 0.2 eV (0.87 on average) were 58% off, and 86% had the right sign. So rev-vdW-DF2 missed our pass mark (0.2 eV and 25%, with differences under 50% off and 85% right in sign). RPBE met it. Trends between faces are barely tested. No measured case had a halogen, a precursor or a large ligand, or was on Mo or a silicide.", "A random 162 steps were searched again on PET-MAD alone, about three times as hard and from another seed. In rev-vdW-DF2 its top was over 0.1 eV lower (about 14% of a typical barrier) in 24, and that much higher in 11. Only 10 of the lower ones were converged saddles that lead to the products, and those were at most 0.5 eV lower.", "As a test of the program alone, VASP made r²SCAN+rVV10 single points on the same structures for 1099 steps of smaller fragments without spin. Its barriers differed from our DFT code's by a mean 0.004 eV (0.6% of their mean size), and by at most 0.03."], "outcome": "The top is a saddle that was converged on DFT's forces, with a negative curvature along its mode. DFT relaxations from its two sides gave the structures before and after it. Those could stop at 0.05 eV/Å, so either may be a shelf and no true minimum.", "top_above_the_reactants_eV": {"rev-vdW-DF2": 0.09, "r²SCAN+rVV10": 0.21, "optB88-vdW": 0.1, "RPBE": 0.23, "range": "0.14 eV, 89% of their mean size (0.12 eV without RPBE)"}, "top_above_the_free_molecule_eV": {"rev-vdW-DF2": -0.58, "r²SCAN+rVV10": -0.52, "optB88-vdW": -0.68, "RPBE": 0.5, "range": "1.18 eV, 207% of their mean size (0.16 eV without RPBE)", "signs": "differ, but only by RPBE's"}, "reaction_energy_eV": {"rev-vdW-DF2": -1.78, "r²SCAN+rVV10": -1.93, "optB88-vdW": -1.71, "RPBE": -1.5, "range": "0.43 eV, 25% of their mean size (0.22 eV without RPBE)", "signs": "agree"}, "rates": {"about": "By transition-state theory, at kT/h over the highest in free energy of the top and the two sides, with no tunnelling, diffusion or count of equivalent paths. Where two fragments meet, a constant is per site, and is to be multiplied by both coverages. The adsorbate's atoms vibrate harmonically on a rigid slab, with imaginary modes and those under 50 cm⁻¹ raised to that, which understates the entropy of what is loosely bound.", "°C": [200, 300, 400], "forward": {"rev-vdW-DF2_zero_point_change_to_the_top_eV": -0.02, "rev-vdW-DF2_prefactor_over_the_top_at_300_°C_per_s": "5.7e+12", "log10_rate_constant_per_s": {"rev-vdW-DF2": [12.0, 12.1, 12.3], "r²SCAN+rVV10": [10.7, 11.1, 11.4], "optB88-vdW": [11.9, 12.1, 12.2], "RPBE": [10.5, 10.9, 11.2], "range": [1.5, 1.2, 1.1], "range_without_RPBE": [1.3, 1.0, 0.9]}}, "backward": {"rev-vdW-DF2_zero_point_change_to_the_top_eV": -0.01, "rev-vdW-DF2_prefactor_over_the_top_at_300_°C_per_s": "5.2e+12", "log10_rate_constant_per_s": {"rev-vdW-DF2": [-7.2, -3.7, -1.2], "r²SCAN+rVV10": [-10.0, -6.0, -3.2], "optB88-vdW": [-6.5, -3.1, -0.8], "RPBE": [-5.7, -2.5, -0.2], "range": [4.3, 3.5, 3.0], "range_without_RPBE": [3.5, 2.9, 2.4]}}, "from_the_gas": {"about": "Of an ideal gas that is trapped at every collision, and then either leaves or takes this step, on 15 sites a nm².", "collisions_per_site_and_s_at_10_Pa": [4300.0, 3900.0, 3600.0], "log10_chance_per_collision": {"rev-vdW-DF2": [0.0, -0.1, -0.4], "r²SCAN+rVV10": [-0.1, -0.4, -0.8], "optB88-vdW": [0.0, 0.0, -0.1], "RPBE": [-10.3, -9.1, -8.3], "range": [10.3, 9.1, 8.2], "range_without_RPBE": [0.1, 0.4, 0.7]}}}, "in_rev-vdW-DF2": {"apart": {"SiCl2I2*": "I to 1 Si", "SiCl2I*": "Si to 1 Ni; I to 1 Si", "I*": "I to 1 Si"}, "along_the_path": {"before": {"eV_against_the_top_on_the_structures_mesh": -0.1, "parting_Si2–I5_Å": 2.44, "bonded": "I to 1 Si"}, "top": {"eV_against_the_top_on_the_structures_mesh": 0.0, "parting_Si2–I5_Å": 2.59, "bonded": "I to 1 Si (×2)"}, "after": {"eV_against_the_top_on_the_structures_mesh": -1.81, "parting_Si2–I5_Å": 4.8, "bonded": "Si to 1 Ni; I to 1 Si (×2)"}}, "at_the_top": {"bonds_to_the_slab_Å": {"I4–Si(s)": [2.77], "I5–Si(s)": [3.12]}, "own_bonds_Å": {"Cl1–Si2": 2.07, "Si2–Cl3": 2.07, "Si2–I4": 2.67, "Si2–I5": 2.59}, "bader_charge_e": -0.16, "bader_charges_e": {"Cl1": -0.72, "Si2": 1.77, "Cl3": -0.71, "I4": -0.27, "I5": -0.23}, "work_function_eV": {"clean": 4.92, "with_it": 4.81}, "largest_move_of_a_slab_atom_Å": 0.12, "wavenumbers_cm-1": "32i 20 24 28 33 54 69 84 90 100 112 191 296 480 536", "structure_Å": "Cl1 0.00 0.00 3.37; Si2 -0.77 -1.91 3.56; Cl3 -1.14 -2.26 5.56; I4 -3.25 -1.70 2.59; I5 0.87 -3.61 2.49; Si(s) -2.63 -1.57 -0.11; Si(s) 2.54 -4.70 0.10"}}, "notes": ["SiCl2I2* is taken as it lands from the gas, with no full bond from its Si to the slab. A form with one may be much lower, and may be the one in which it lands on another face.", "In RPBE the reactant lies above the free molecule at this structure, so that method's rates here mean little."], "run_times": ["a search for a fragment's poses with the learned potential PET-MAD (95 atoms): 632 s on 16 vCPUs (Intel Xeon).", "a search for a step's saddles with the learned potential PET-MAD (95 atoms): 1,455 s on 16 vCPUs (AMD EPYC).", "rev-vdW-DF2 search for a saddle and its ends in our DFT code, with the learned potential PET-MAD choosing the steps, 2 runs (95 atoms): 492 to 1,380 s each on 16 vCPUs (AMD EPYC).", "rev-vdW-DF2 relaxation of a slab in our DFT code (90 atoms): 40 s on 16 vCPUs (AMD EPYC).", "rev-vdW-DF2 single point on a slab in our DFT code, with a search for lower electronic states, 3 runs (90 to 95 atoms): 25 to 344 s each on 16 vCPUs (AMD EPYC).", "r²SCAN+rVV10 single point on a slab in our DFT code, with a search for lower electronic states, 2 runs (90 to 95 atoms): 165 to 171 s each on 16 vCPUs (AMD EPYC).", "optB88-vdW single point on a slab in our DFT code, with a search for lower electronic states, 2 runs (90 to 95 atoms): 38 to 154 s each on 16 vCPUs (AMD EPYC, Intel Xeon).", "RPBE single point on a slab in our DFT code, with a search for lower electronic states, 2 runs (90 to 95 atoms): 40 to 55 s each on 16 vCPUs (AMD EPYC).", "searches for saddles and their ends with a learned potential, and not DFT (95 atoms): 8 s on one shared H100.", "rev-vdW-DF2 force constants of an adsorbate by finite differences in our DFT code (95 atoms): 438 s on 16 vCPUs (AMD EPYC)."]}